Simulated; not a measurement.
{"formula": "Cu2ZnSiSe2S2", "space_group": "Pmn2_1", "property": "random alloy", "of": {"alloy": "Cu2ZnSi(Se1-xSx)4", "x": 0.5}, "method": {"name": "r²SCAN on a special quasirandom cell of 96 atoms, at 0 K and without the entropy of mixing; the gap is HSE06's without spin–orbit coupling, self-consistent on one k-point, plus what a dense mesh adds in the end members, and with degenerate band edges averaged", "program": "The DFT code, and icet 4.0 for the arrangement", "known_error": "In our tests on 80 compounds of Cu or Ag, HSE06 missed the measured gap by 0.35 eV on average, and was usually too narrow; in 15 alloys, mostly of tetrahedral semiconductors, its bowing was 0.2 eV off on average."}, "notes": ["A point with no name holds a band edge of an end member, and in the alloy may lie on a valley's slope.", "In so small a cell the nearest of the shared sites are filled in an ordered way, and not at random.", "The distances are means over each shared site's 4 nearest atoms.", "Se is spread evenly over 3 kinds of site, though real atoms may prefer one.", "Coordinates of k are in the reciprocal axes of the conventional cell."], "structure": {"cell": {"a": 7.524, "b": 6.589, "c": 6.281}, "sites": [["Cu", "4b", 0.2479, 0.1724, 0], ["Zn", "2a", 0, 0.3486, 0.4905], ["Si", "2a", 0, 0.6695, 0.9898], [{"Se": 0.5, "S": 0.5}, "2a", 0, 0.3522, 0.8737], [{"Se": 0.5, "S": 0.5}, "2a", 0, 0.6812, 0.3439], [{"Se": 0.5, "S": 0.5}, "4b", 0.2385, 0.8354, 0.8708]], "relaxed_in": "r²SCAN", "starting_structure": "one between the relaxed Cu2ZnSiSe4 and Cu2ZnSiS4, both begun in the structure of Cu2ZnSiSe4, which is a calculated one from the Materials Project"}, "values": {"band_gap_eV": 2.15, "band_gap_with_spin_orbit_eV": 2.14, "gap_type": "direct", "valence_top_at": "Γ", "conduction_bottom_at": "Γ", "gaps_to_the_conduction_edge_at_other_points_eV": {"near k = (0, 0, 0.4)": 2.49}, "bowing_at_this_x_eV": 0.12, "end_members_gaps_in_this_structure_eV": {"Cu2ZnSiSe4": 1.68, "Cu2ZnSiS4": 2.67}, "mixing_energy_meV_per_atom": 8.1, "interaction_parameter_eV_per_shared_site": 0.065, "formation_energy_eV_per_atom": -0.575, "density_g_per_cm3": 4.72, "volume_Å3_per_atom": 19.46, "volume_above_vegards_law_percent": -0.1, "mean_nearest_neighbour_distances_Å": {"Cu–Se": 2.41, "Cu–S": 2.29, "Zn–Se": 2.46, "Zn–S": 2.37, "Si–Se": 2.29, "Si–S": 2.16}}, "ground_state": {"method": "r²SCAN", "program": "dft", "energy_above_hull_meV_per_atom": 11}, "notes_on_the_results": {"notes": ["The structure is the supercell's average, in Cu2ZnSiSe4's symmetry, and the atoms lie up to 0.21 Å from its sites. A learned potential took the relaxation's first steps, and DFT finished it.", "The formation energy is relative to fcc Cu, hcp Zn, diamond Si, orthorhombic S₈ and trigonal Se.", "The SiSe₂ on the hull lies 9 meV per atom below a measured form, which is in space group Ibam (COD 2107125)."]}, "run_times": {"this_property": ["r²SCAN single point, 3 runs (16 atoms): from 18 s (128 k-points) to 59 s (120 k-points) on 4 vCPUs, summing to 1.7 min.", "r²SCAN relaxation (16 atoms, 54 k-points, 5 steps): 54 s on 4 vCPUs (Intel Xeon 6975P-C).", "r²SCAN single point with band energies (16 atoms, 72 k-points, bands at 92 k-points): 1.9 min on 4 vCPUs (Intel Xeon 6975P-C).", "r²SCAN single point with band energies (16 atoms, 72 k-points, bands at 4 k-points): 8 s on 16 vCPUs (AMD EPYC).", "The learned potential PET-MAD, first guess at the structure, which DFT may not use (16 atoms): 38 s on 4 vCPUs (AMD EPYC).", "r²SCAN single point, 4 runs (16 atoms): from 19 s to 36 s (both of those: 48 k-points) on 4 vCPUs (AMD EPYC), summing to 1.8 min.", "r²SCAN relaxation (16 atoms, 36 k-points, 4 steps): 18 s on 4 vCPUs (AMD EPYC).", "r²SCAN relaxation (96 atoms, 2×2×2 k-mesh, 4 steps): 2.0 min on 16 vCPUs (AMD EPYC).", "r²SCAN single point with band energies, 2 runs: 13 s (16 atoms, 36 k-points, bands at 72 k-points) and 33 s (96 atoms, 1 k-point, bands at 3 k-points) on 16 vCPUs (AMD EPYC).", "r²SCAN single point with band energies, 3 runs (16 atoms): from 9 s to 14 s (both of those: 6 k-points, bands at 3 k-points) on 4 vCPUs (AMD EPYC), summing to 36 s.", "The learned potential PET-MAD, relaxations of the shaken end members, with the choice of their supercell (96 atoms): 52 s on 4 vCPUs (AMD EPYC).", "HSE06 single point with band energies, 4 runs (16 atoms, bands at 3 k-points): from 21 s (6 k-points) to 47 s (54 k-points) on 16 vCPUs (AMD EPYC), summing to 2.0 min.", "icet and the learned potential PET-MAD, search for a special quasirandom structure, and its relaxation to start DFT from (96 atoms): 70 s on 4 vCPUs (AMD EPYC).", "r²SCAN+SOC single point with band energies, 2 runs (16 atoms, 6 k-points, bands at 3 k-points): 24 to 38 s each on 4 vCPUs (AMD EPYC).", "HSE06 single point with unfolded bands (96 atoms, 1 k-point, bands at 3 k-points): 21 min on 32 vCPUs (AMD EPYC).", "Together these used 13 vCPU-hours.", "Its runs, timed or not, include those on its pure end members."]}}